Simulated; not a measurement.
{"formula": "SrCl2", "space_group": "Fm-3m", "property": "relaxed structure and ground state", "method": {"name": "HSEsol", "program": "dft", "in_general": "The crystal is relaxed with density functional theory in a plane-wave PAW code, using HSEsol, a hybrid of PBEsol with a quarter of exact exchange at short range, with spin. DFT starts from a learned potential's guess (PET-MAD or PET-OMat) where that lies near the starting structure, and from the starting structure too where the guess goes far. A few collinear magnetic orders are tried wherever a moment survives, and the relaxation keeps the starting symmetry unless such an order lowers it. All this is at 0 K, for perfectly ordered crystals, without zero-point energy, spin–orbit coupling, a Hubbard U or long-range dispersion forces. Here r²SCAN relaxes each crystal first and searches its magnetic orders. HSEsol then relaxes it again on a coarser k-mesh, and its energy is corrected to the usual mesh by the change that r²SCAN shows between the two. In HSE06, where we tested it, that leaves an error of about 2 meV per atom in an insulator, and up to 20 in a metal. Where both functionals give a crystal no moments and a gap of over 0.15 eV, and r²SCAN shows that the coarser mesh displaces its structure, that is corrected in the same way.", "caveats": ["HSEsol keeps HSE06's screening length, which HSE06's authors chose partly by its agreement with 13 solids' measured band gaps, and this crystal may have been among them."]}, "structure": {"cell": {"a": 6.912}, "sites": [["Sr", "4a", 0, 0, 0], ["Cl", "8c", 0.25, 0.25, 0.25]], "relaxed_in": "HSEsol", "starting_structure": "a measured one from the Crystallography Open Database", "before_relaxation": {"space_group": "Fm-3m", "cell": {"a": 6.971}, "sites": [["Sr", "4a", 0, 0, 0], ["Cl", "8c", 0.25, 0.25, 0.25]]}}, "values": {"volume_Å3_per_atom": 27.52, "density_g_per_cm3": 3.19, "formation_energy_eV_per_atom": -2.722, "band_gap_eV": 6.56, "least_direct_gap_eV": 6.68, "magnetic_order": "none"}, "measured": ["Measured at an unlisted temperature: a = 6.971 Å (Brauer and Müller, Zeitschrift für anorganische und allgemeine Chemie 295, 218, 1958; COD 1541509). The relaxed volume is 2.5% smaller."], "notes_on_the_results": {"notes": ["Relaxed SrCl₂: space group Fm-3m, 3 atoms in the primitive cell, 27.52 Å³ per atom, 3.19 g/cm³", "Neighbours: Sr has 8 Cl at 2.99 Å [SrCl₈ cube]. Cl has 4 Sr at 2.99 Å.", "Formation energy: −2.722 eV per atom, from fcc Sr (space group Fm-3m, ferromagnetic in the lowest state that our search found in HSEsol, unlike the real metal) and Cl₂ molecules.", "Magnetism: no moments.", "r²SCAN had relaxed the crystal to 28.52 Å³ per atom.", "Band gap (HSEsol): 6.56 eV, indirect, from X to Γ. The least direct gap is 6.68 eV, at X. On this structure r²SCAN's gap is 5.97 eV, and direct."]}, "run_times": {"this_calculation": ["r²SCAN single point, 4 runs (3 atoms): from 2 s (4×4×4 k-mesh) to 5 s (8×8×8 k-mesh) on 4 vCPUs (Intel Xeon), summing to 14 s.", "r²SCAN relaxation (3 atoms, 5×5×5 k-mesh, 3 steps): 6 s on 4 vCPUs (Intel Xeon).", "HSEsol relaxation (3 atoms, 4×4×4 k-mesh, 3 steps): 5 s on 16 vCPUs (Intel Xeon).", "r²SCAN single point with band energies, 3 runs (3 atoms, 5×5×5 k-mesh): from 1 s (bands at 6 k-points) to 5 s (bands at 17 k-points) on 4 vCPUs, summing to 10 s.", "HSEsol single point (3 atoms, 4×4×4 k-mesh): 3 s on 16 vCPUs (Intel Xeon).", "Together these used 4.1 vCPU-minutes."]}}